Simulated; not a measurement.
{"formula": "Li3Y3HfSe8", "space_group": "R-3m", "property": "refractive index and optical absorption", "method": {"name": "r²SCAN by independent particles, moved to HSE06's gap, without excitons, local fields, phonons or spin–orbit coupling", "program": "dft", "known_error": "In our tests on 54 crystals with direct gaps over 1.2 eV, it missed the refractive index measured below the gap by 3% on average, while Abbe numbers were about a quarter too high, and absorption near the edge was often only half the measured."}, "notes": ["The onsets share the error of HSE06's gap. In our tests on 150 semiconductors to which it gave 1 to 4 eV, HSE06 missed the measured gap by 0.3 eV on average, and was up to about 1 eV too narrow in ionic ones.", "The remaining notes are on the crystal's structure and ground state.", "The gap in r²SCAN is typically 20 to 30% too narrow, by our tests.", "With spin–orbit coupling a gap in r²SCAN is usually too narrow, so it needn't be nearer the real one than the gap without."], "caution": "Some of these results are doubtful; see the notes after them.", "structure": {"cell": {"a": 8.045, "c": 19.443}, "sites": [["Li", "9d", 0.5, 0, 0.5], ["Y", "9e", 0.5, 0, 0], ["Hf", "3a", 0, 0, 0], ["Se", "6c", 0, 0, 0.249], ["Se", "18h", 0.1577, 0.8423, 0.0807]], "relaxed_in": "r²SCAN", "starting_structure": "a calculated one from the Alexandria database"}, "values": {"refractive_index_at_long_wavelengths": 2.52, "electronic_permittivity": 6.35, "refractive_index_at_589_nm": 2.75, "refractive_index_at_589_nm_by_polarisation": {"across c": 2.82, "along c": 2.58}, "birefringence_at_long_wavelengths": 0.16, "birefringence_at_589_nm": 0.24, "abbe_number": null, "onset_of_direct_absorption_at_1_per_μm_eV": 2.57, "onset_above_band_gap_eV": 0.46, "onset_of_direct_absorption_at_10_per_μm_eV": 3.29, "direct_absorption_at_589_nm_per_μm": 0, "efficiency_of_an_ideal_solar_cell_0.5_μm_thick_by_direct_absorption_percent": 10.4}, "ground_state": {"method": "r²SCAN", "program": "dft", "energy_above_hull_meV_per_atom": 3, "magnetic_order": "none"}, "notes_on_the_results": {"notes": ["Every transition is moved up by 0.42 eV, which makes the least direct gap 2.12 eV, as in HSE06. That is also its band gap, to within 0.02 eV.", "The transition across r²SCAN's least direct gap, at Γ, is weak: its Kane energy 2|p|²/m is 0.01 eV, as a mean over polarisations (0.00 across c and 0.03 along c). The first transition at that point whose mean Kane energy is 1 eV or more lies 1.25 eV higher.", "Direct absorption that is under 1 per μm, but can still matter in a thick piece, begins at the least direct gap of 2.12 eV.", "Some polarisation reaches 1 per μm at 2.50 eV, and at 3.00 eV all of them do, a spread of 0.50 eV. By axis, it is first reached at 2.50 eV across c and 3.00 eV along c.", "Up to 9 eV, the mean ε₂, smoothed by 0.1 eV, has peaks of 10 at 3.7 eV and 11 at 6.1 eV.", "The mean index rises by 0.2275 from 656 to 486 nm, for an Abbe number of 7.7, which doesn't count, since the crystal absorbs at or near those wavelengths.", "Sunlight (AM1.5G) offers 12.3 mA/cm² above the band gap of 2.11 eV, of which a film 500 nm thick on a mirror, with no reflection at its front, absorbs 6.3. With only the radiative loss of a perfect absorber with that gap, a film's efficiency would be 10.4%.", "Spin–orbit coupling, which is left out, narrows the least direct gap by 0.15 eV, and may move the onsets by as much. The absorption at 589 nm could then be much stronger."]}, "run_times": {"this_property": ["HSE06 single point with band energies (15 atoms, 3×3×3 k-mesh, bands at 4 k-points): 84 s on 16 vCPUs (Intel Xeon).", "r²SCAN single point with independent-particle optics (15 atoms, 4×4×4 k-mesh, 185 bands, k·p interpolation between the k-points): 2.3 min on 4 vCPUs (Intel Xeon).", "r²SCAN single point with independent-particle optics (15 atoms, 4×4×4 k-mesh, 1 k-point for the optics, 47 empty bands): 34 s on 4 vCPUs (Intel Xeon).", "Together these used 34 vCPU-minutes."]}}